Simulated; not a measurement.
{"formula": "Sr5Sn2", "space_group": "Ibam", "property": "magnetic ground state among collinear orders", "method": {"name": "r²SCAN", "program": "dft", "known_error": "On metals with no moment on V to Ni or in an f shell in our tests, it told rightly whether a magnet has a net moment or is an antiferromagnet in 4 of 7, gave moments to 7 of 18 that have no magnetic order, and made weak magnets' moments several times too large. Its competing phases and elements may have used any of our builds. Put on one zero, their energies agreed within 0.13 meV per atom in nine of ten, but about one magnetic run in fifty ended in another state."}, "notes": ["The moments are spins alone, and a site's is that within a sphere whose radius is about 0.4 of its atom's shortest bond.", "A label such as Sr1 counts that element's sites, in the structure's order.", "The values with spin–orbit coupling rest on a further run, with no atom moved and the spins started along c. All the others leave it out."], "caution": "Some of these results are doubtful; see the notes after them.", "values": {"magnetic_order": "antiferromagnetic", "kind_of_order_is_decided_in_this_method": true, "net_moment_μB_per_formula_unit": 0.0, "site_moments_μB": {"Sr1": [0.24, -0.24], "Sr2": [0.05, -0.05], "Sr3": [0.09, -0.09]}, "with_spin_orbit": {"sizes_of_spin_moments_μB": {"Sr": {"from": 0.05, "to": 0.24}}}, "without_it_on_the_same_k_points": {"sizes_of_spin_moments_μB": {"Sr": {"from": 0.05, "to": 0.24}}}, "list_of_orders": [{"order": "the ground state's order (spins opposed in none of the Sr1–Sr1 pairs at 8.96 Å and all at 9.35 Å)", "energy_meV_per_magnetic_atom": -20}, {"order": "spins opposed in all of the Sr1–Sr1 pairs at 8.96 Å and half at 9.35 Å", "energy_meV_per_magnetic_atom": -15.6}, {"order": "parallel spins", "energy_meV_per_magnetic_atom": 0}, {"order": "no moments", "energy_meV_per_magnetic_atom": 284}]}, "structure": {"cell": {"a": 8.972, "b": 16.356, "c": 7.4}, "sites": [["Sr", "4a", 0, 0, 0.25], ["Sr", "8g", 0, 0.2267, 0.25], ["Sr", "8j", 0.1515, 0.4182, 0], ["Sn", "8j", 0.2209, 0.6286, 0]], "relaxed_in": "r²SCAN", "starting_structure": "a calculated one from the Alexandria database"}, "ground_state": {"method": "r²SCAN", "program": "dft", "energy_above_hull_meV_per_atom": 84}, "notes_on_the_results": {"notes": ["By their coarse meshes of k-points, the list's energies can be several meV off.", "Another structure of this formula, one from Alexandria in space group C2/c, lies 29 meV per atom below the crystal.", "Spins are parallel out to 8.97 Å, and opposed in all of the Sr1–Sr1 pairs at 9.33 Å and in none at 9.71 Å. The spins form alternating (010) layers, 8.2 Å apart. DFT often gives a metal weak moments that the real one lacks, so this one's may not be real.", "This is the lowest state found from ten collinear starts. The list's distances and energies, per magnetic atom, are from rougher runs with fewer k-points, on the structure relaxed from parallel spins. With the two compared states relaxed and with the full k-points, this state lies 19.3 meV per magnetic atom below parallel spins. The atoms that count as magnetic here are 1/5 of the Sr."]}}